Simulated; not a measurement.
{"film": "amorphous In–Zn oxide (In:Zn = 1:5)", "defect": "one added H", "method": "Plane-wave PAW DFT in VASP 6.6.1, with the potentials In_d, Ga_d_GW, Zn, O and H, at 450 eV, in a periodic amorphous cell of about 72 metal atoms, made self-consistent at the one k-point (¼, ¼, ¼). Each run begins with a rough one in PBEsol, which in a charged cell gives a BRMIX warning, as it starts from neutral atoms. Every run is a single point at a structure that r²SCAN relaxed in our DFT code, in a cell that a learned potential had quenched. A defect's structure is a minimum from a search about one site. It needn't be the lowest there, nor its charge the stable one. The cell has one defect for about 100 O, and a uniform background cancels any charge. Its O are matched to the perfect film's by the least movement, which also names any vacant site, and a distance from the defect is from the nearest of that site and its H. The O K edge is the absorption of X-rays by one O's 1s electron, in the dipole approximation, as the mean of three polarisations. The cell is made self-consistent, without spin, with a whole 1s electron or half of one taken from that O and from the cell, in the meta-GGA r²SCAN or LAK. With that density held, the empty levels are found at four special k-points. A line's energy is its level, plus the cost in total energy of the whole hole in the same functional, plus one constant for each method, which puts crystalline ZnO's highest peak at 537.6 eV, the median of seven published spectra, which span 1.1 eV. Lines are Gaussians, 1 eV wide at half height, and there are no vibrations or excitations of a second electron. Everything is for 528 to 548 eV. The edge is where the cross-section first reaches 0.25 Mb, the mean energy is weighted by it, and a peak is a maximum that stands out by 3% of the highest. An initial-state shift is the depth of r²SCAN's 1s level with no hole, less the mean in the perfect cell. For that, the levels of the half of the atoms that lie furthest from the defect are aligned with the perfect cell's. The O is the hydroxyl's, or at a vacancy the one within 4 Å whose level the vacancy changes most, up or down. It's compared with the O at the same site of the perfect film. A film's spectrum would be the mean over all its O. The initial-state shifts aren't corrected for the charged defect's periodic images or background. In, Ga and Zn count as bonded to O within 2.65, 2.35 and 2.5 Å, and to H within 2.45, 2.2 and 2.25, and H to O within 1.3.", "film's_making": "The film is modelled by 6 cubic, periodic and stoichiometric cells of 150 atoms, with no surface and no hydrogen of their own. A learned potential cooled each from a melt, at 30 K/ps from 1,900 to 700 K, at no pressure. Most compositions were cooled more slowly, but those like this one then tend to crystallise. 2 more of this film's cells were dropped for beginning to crystallise. r²SCAN relaxed the cells to zero pressure, though a cube keeps a shear stress of about 1 GPa, and aged them: it put a vacancy (neutral, and +2) or a proton at each O, or a hydride beside each metal atom, relaxed, undid that and relaxed again, and kept any form that was over 0.04 eV lower with no O–O or metal–metal bond. A wider search can still find lower ones. A sputtered or ALD film isn't made so, and its structure may differ.", "known_errors": "At three sites in r²SCAN with a whole hole, a 3×3×3 mesh in place of the four k-points changed the cross-section by 1% on average, and moved the edge and peaks by at most 0.1 eV, though a faint peak can come or go. No larger cell was tried, and no second code has repeated a spectrum.", "lab_check": "Six measured peaks of crystalline β-Ga₂O₃, In₂O₃ and Mg(OH)₂ were compared with our nearest ones. On the scale that we had fixed beforehand, from the highest peaks of ZnO and MgO, r²SCAN's with a whole hole were 1.0 eV off on average, or 30% of the peaks' spacing, which misses our bar of 15%. That matched different peaks of MgO, so after seeing the spectra we set the scale here on ZnO alone. On it the miss is 0.5 eV (15%) with a whole hole in either functional, which is no fresh test. Half a hole does as well on the oxides, but gives no separate first peak in the hydroxide. The heights weren't checked, and we found no measured spectrum of a film like these or of a defect.", "series": "O K edges: added H atoms in amorphous In–Zn oxide (In:Zn = 1:5)", "cell": {"name": "cell 2, site 101", "atoms_with_no_defect": "In12 Zn60 O78", "side_Å": 12.24, "film's_density_g/cm³": 5.92}, "charge": "+1", "hydrogen_is": "a hydroxyl", "atoms_within_4_Å_of_the_defect_or_described_below,_by_their_numbers_in_this_cell,_xyz_in_Å": "H 150: 0.00 0.00 0.00; O 140: -0.73 0.64 0.03; O 123: 1.63 -1.41 -0.63; Zn 52: 2.28 0.48 -0.62; Zn 41: -2.14 -0.27 -1.12; O 141: 1.89 0.26 1.57; Zn 26: -0.17 2.54 -0.37; Zn 58: 0.42 1.44 2.23; Zn 51: -2.21 0.18 1.59; Zn 40: 1.57 -1.68 1.48; O 101: -2.60 -1.58 0.29; O 122: -1.20 -0.79 -2.71; O 129: 1.73 2.41 -0.77; In 6: 0.53 -2.00 -2.34; O 87: 0.11 -2.89 1.82; O 144: -1.60 1.82 2.43; O 83: 0.42 3.23 1.41; O 75: -1.65 -0.81 3.21; O 110: -3.24 1.21 -1.77; O 97: 2.81 0.82 -2.58; O 120: -0.75 -3.53 -1.57", "O": "atom 140", "is": "a hydroxyl's O", "neighbours_(and_how_many_O_each_metal_has)": "Zn at 2.02 Å (4 O), Zn at 2.04 Å (4 O), Zn at 2.20 Å (5 O); H at 0.972 Å", "from_the_defect_Å": 0.97, "in_the_perfect_film": "Zn at 1.93 Å (4 O), Zn at 1.94 Å (4 O), Zn at 2.01 Å (5 O), Zn at 2.18 Å (5 O)", "moved_from_there_Å": 0.27, "initial-state_shift_in_r²SCAN_eV": 1.07, "of_which_the_change_from_the_perfect_film_eV": 1.57, "absorption_in_the_perfect_film": {"cross-section_in_Mb_at_every_0.5_eV_from_528_eV": {"r²SCAN, whole hole": "0.00 0.00 0.00 0.00 0.01 0.03 0.07 0.15 0.26 0.39 0.61 0.91 1.08 1.02 0.95 0.94 1.01 0.98 0.79 0.65 0.59 0.57 0.57 0.56 0.50 0.41 0.37 0.37 0.40 0.43 0.45 0.47 0.43 0.40 0.37 0.34 0.33 0.33 0.35 0.40 0.40", "r²SCAN, half a hole": "0.00 0.00 0.00 0.01 0.03 0.07 0.13 0.20 0.27 0.39 0.58 0.82 0.96 0.96 0.95 1.11 1.27 1.15 0.96 0.85 0.79 0.78 0.82 0.76 0.61 0.50 0.46 0.49 0.53 0.53 0.54 0.54 0.53 0.47 0.42 0.39 0.39 0.40 0.44 0.46 0.42", "LAK, whole hole": "0.00 0.00 0.00 0.00 0.01 0.04 0.09 0.18 0.30 0.44 0.69 0.95 1.03 0.94 0.89 0.90 0.98 0.94 0.74 0.60 0.55 0.54 0.55 0.54 0.48 0.39 0.35 0.37 0.40 0.42 0.45 0.45 0.41 0.38 0.35 0.32 0.32 0.32 0.35 0.39 0.40"}, "peaks_in_eV_(and_Mb)": {"r²SCAN, whole hole": "534.0 (1.08), 536.2 (1.02), 543.4 (0.47)", "r²SCAN, half a hole": "536.0 (1.27), 539.0 (0.82), 543.1 (0.54), 547.4 (0.46)", "LAK, whole hole": "533.9 (1.04), 536.1 (1.00), 543.3 (0.46)"}, "edge_eV": {"r²SCAN, whole hole": 531.94, "r²SCAN, half a hole": 531.87, "LAK, whole hole": 531.81}, "mean_energy_eV": {"r²SCAN, whole hole": 538.48, "r²SCAN, half a hole": 538.71, "LAK, whole hole": 538.41}}, "absorption_with_the_defect": {"cross-section_in_Mb_at_every_0.5_eV_from_528_eV": {"r²SCAN, whole hole": "0.00 0.00 0.00 0.00 0.00 0.00 0.00 0.00 0.01 0.04 0.10 0.20 0.36 0.54 0.79 1.13 1.44 1.48 1.37 1.25 1.12 1.10 0.93 0.69 0.58 0.54 0.50 0.45 0.41 0.39 0.41 0.43 0.39 0.39 0.41 0.40 0.36 0.33 0.32 0.30 0.28", "r²SCAN, half a hole": "0.00 0.00 0.00 0.00 0.00 0.00 0.00 0.00 0.02 0.04 0.08 0.15 0.23 0.35 0.52 0.75 0.95 1.07 1.21 1.35 1.50 1.50 1.27 1.05 0.93 0.85 0.76 0.65 0.57 0.54 0.56 0.53 0.50 0.53 0.53 0.47 0.41 0.39 0.37 0.34 0.32", "LAK, whole hole": "0.00 0.00 0.00 0.00 0.00 0.00 0.00 0.00 0.01 0.04 0.11 0.22 0.37 0.57 0.81 1.15 1.44 1.47 1.32 1.19 1.07 1.05 0.93 0.68 0.56 0.52 0.49 0.45 0.40 0.39 0.39 0.41 0.39 0.37 0.40 0.40 0.36 0.32 0.31 0.29 0.28"}, "peaks_in_eV_(and_Mb)": {"r²SCAN, whole hole": "536.3 (1.50)", "r²SCAN, half a hole": "538.2 (1.53)", "LAK, whole hole": "536.3 (1.50)"}, "edge_eV": {"r²SCAN, whole hole": 533.68, "r²SCAN, half a hole": 534.09, "LAK, whole hole": 533.63}, "mean_energy_eV": {"r²SCAN, whole hole": 539.16, "r²SCAN, half a hole": 539.83, "LAK, whole hole": 539.11}}, "change_from_the_perfect_film_eV": {"edge": {"r²SCAN, whole hole": 1.73, "r²SCAN, half a hole": 2.21, "LAK, whole hole": 1.82}, "mean energy": {"r²SCAN, whole hole": 0.67, "r²SCAN, half a hole": 1.13, "LAK, whole hole": 0.7}}, "run_times": ["r²SCAN ground state, with core levels and field gradients, in VASP, 2 runs (150 to 151 atoms): 444 to 463 s each on 16 vCPUs (AMD EPYC, Intel Xeon).", "r²SCAN single point with a core hole, and its absorption at that density, in VASP, 2 runs (150 to 151 atoms): 1,227 to 1,247 s each on 16 vCPUs (Intel Xeon).", "r²SCAN single point with half a core hole, and its absorption at that density, in VASP, 2 runs (150 to 151 atoms): 925 to 1,170 s each on 16 vCPUs (Intel Xeon).", "LAK single point with a core hole, and its absorption at that density, in VASP, 2 runs (150 to 151 atoms): 1,134 to 2,977 s each on 16 vCPUs (AMD EPYC, Intel Xeon).", "LAK ground state, with core levels and field gradients, in VASP, 2 runs (150 to 151 atoms): 418 to 608 s each on 16 vCPUs (AMD EPYC, Intel Xeon)."]}